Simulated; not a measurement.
{"formula": "RhPt14Sb", "space_group": "Cmmm", "property": "plasma frequency and Fermi velocity", "method": {"name": "r²SCAN", "program": "The DFT code and BoltzTraP2 26.3.1", "known_error": "In our tests on 28 metals, its plasma frequencies missed the measured ones by 13% in the median and were mostly too high, most of all in the magnets Fe and FeSn, at 1.7 and 2.6 times the measured."}, "notes": ["The sums over the Fermi surface are at 300 K, without spin–orbit coupling. The plasma frequency is Drude's, unscreened. All electrons are taken to have one mean free path λ, which isn't calculated. Correlations that make electrons heavier are left out."], "caution": "Some of these results are doubtful; see the notes after them.", "structure": {"cell": {"a": 5.434, "b": 9.614, "c": 9.613}, "sites": [["Rh", "2a", 0, 0, 0], ["Pt", "2c", 0.5, 0, 0.5], ["Pt", "2d", 0, 0, 0.5], ["Pt", "4e", 0.25, 0.25, 0], ["Pt", "4f", 0.25, 0.25, 0.5], ["Pt", "8n", 0, 0.2478, 0.2514], ["Pt", "8o", 0.2492, 0, 0.2496], ["Sb", "2b", 0.5, 0, 0]], "relaxed_in": "r²SCAN", "starting_structure": "a calculated one from the Alexandria database"}, "values": {"plasma_frequency_eV": 6.43, "rms_fermi_velocity_1e5_m_per_s": 4.94, "resistivity_times_mean_free_path_1e-16_ohm_m2": 6.41, "lowest_plasma_frequency_eV": 5.44, "highest_plasma_frequency_eV": 6.9, "resistivity_times_mean_free_path_along_best_axis_1e-16_ohm_m2": 5.69, "resistivity_times_mean_free_path_along_worst_axis_1e-16_ohm_m2": 8.3}, "ground_state": {"method": "r²SCAN", "program": "dft", "energy_above_hull_meV_per_atom": 26, "magnetic_order": "none"}, "notes_on_the_results": {"notes": ["The plasma frequency is 6.90 eV along b, 6.86 along a and 5.44 along c, with a root mean square of 6.43. On their own k-mesh, these sums have 1.02 states per eV and atom at the Fermi level.", "The resistivity times λ is 5.69 × 10⁻¹⁶ Ω m² along a, 5.82 along b and 8.30 along c, with a harmonic mean of 6.41.", "A check of the slopes at some points suggests that the interpolation makes the plasma frequency about 4% too low.", "The remaining notes are on the crystal's structure and ground state.", "The crystal's relaxation moved far from the starting structure.", "The crystal's relaxation began in space group Amm2 with 16 atoms in the primitive cell, and ended within 0.03 Å of the higher symmetry of space group Cmmm."]}, "run_times": {"this_property": ["r²SCAN single point with band energies, 52 runs (16 atoms, 180 k-points): from 44 s (bands at 154 k-points) to 4.2 min (bands at 612 k-points) on 16 vCPUs (Intel Xeon), summing to 2.4 h.", "BoltzTraP2, band interpolation and Boltzmann transport, 5 runs (16 atoms, 19 bands): from 8 s (65 irreducible k-points) to 46 s (2,574 irreducible k-points) on 4 vCPUs (AMD EPYC), summing to 92 s.", "BoltzTraP2, band interpolation and Boltzmann transport, 2 runs (16 atoms, 19 bands): 2.9 min (7,119 irreducible k-points) and 16 min (14,690 irreducible k-points) on 32 vCPUs (Intel Xeon).", "Together these used 49 vCPU-hours."]}}